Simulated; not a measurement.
{"material": "amorphous Si₇₅P₁₈Al₇ oxide", "family": "silicate glasses and oxynitrides", "design": {"base": "Si", "second": "P", "second_percent": 18, "third": "Al", "third_percent": 7, "fourth": null, "fourth_percent": 0, "nitrogen": 0}, "nominal_atomic_percent": {"Al": 2.29, "O": 67.27, "P": 5.89, "Si": 24.55}, "method": "The learned potential PET-MAD-S 1.6 cooled 6 melts of about 99 atoms (starting temperature 4300 to 4500 K) at 96 to 99 K/ps, with its pressure corrected to DFT's, to 45% of their starting temperature, and then to 300 K in a few ps. r²SCAN+rVV10 then relaxed each glass's atoms and volume at 0 K. Springs kept the hot anions from pairing. So fast a quench leaves more disorder than a real glass has, and the composition may really crystallise or unmix. VASP then calculated the cells in r²SCAN+rVV10 at one k-point, without spin. A cell counts as relaxed if no force is over 0.15 eV/Å. A learned potential proposes how the ions follow a strain or a field, and directions in which it slides are pinned. That can leave one cell's modulus a fifth too high. The moduli are Voigt's averages, an upper bound. Neighbours are counted within 1.32 times the cation's usual distance to its three nearest anions, and their means are over the cations. The mean bond length averages each kind of bond's median. The formation energy is from the elements' crystals and molecules, whose runs had their own cutoff and k-meshes, with no correction. The electrons' responses are plain r²SCAN's. The spectrum is of independent electrons on a finer mesh, with the empty bands raised by HSE06's shift. Tauc's line is fitted where α is 30,000 to 200,000 per cm, and no gap is given where it ends well below the cells' lowest transitions. The index is at 633 nm, from ε∞ in a finite field, with that spectrum's dispersion.", "check_against_measurements": {"summary": "Against measurements on dense films and bulk glasses of oxides and oxynitrides, this method's mean error, and its root-mean-square error in a change, were: density 1% low and 5% (45 cases); Young's modulus 18% low and 21% (29 cases); index 1% high and 3% (34 cases); dielectric constant κ 3% low and 37% (76 cases); Tauc gap 13% low and 23% (31 cases, and 1 with no value). Over amorphous materials of all sorts, they were 1% high and 2% for 50 bond lengths, and 1% high and 13% for 53 coordination numbers. No formation energy or thermal conductivity was compared.", "properties": {"density": {"bar": "met", "least_change_taken_as_resolved": "12%"}, "Young's modulus": {"bar": "missed, with an error in a change of 21% (23% among films), against a bar of 11% and 64% for predicting no change", "least_change_taken_as_resolved": "26%"}, "refractive index": {"bar": "missed, with an error in a change of 4.1% among films, against a bar of 3.5% and 19% for predicting no change", "least_change_taken_as_resolved": "7%"}, "dielectric constant κ": {"bar": "missed, with an error in a change of 37% (45% among films), against a bar of 15% and 90% for predicting no change", "least_change_taken_as_resolved": "57%"}, "Tauc gap": {"bar": "missed, with an error in a change of 23%, against a bar of 9% and 39% for predicting no change", "least_change_taken_as_resolved": "26%"}, "mean bond length": {"bar": "missed, with an error in a change of 2.7% among films, against a bar of 2% and 22% for predicting no change", "least_change_taken_as_resolved": "4%"}, "mean coordination number": {"bar": "missed, with an error in a change of 13% (15% among films), against a bar of 10% and 69% for predicting no change", "least_change_taken_as_resolved": "17%"}}}, "density_g_per_cm3": {"mean": 2.239, "standard_error": 0.05, "cells": 6}, "youngs_modulus_gpa": {"mean": 60.405, "standard_error": 4.041, "cells": 6}, "refractive_index": {"mean": 1.476, "standard_error": 0.011, "cells": 4}, "static_dielectric_constant": {"mean": 4.065, "standard_error": 0.078, "cells": 4}, "tauc_gap_ev": {"mean": 7.761, "standard_error": 0.076, "cells": 4}, "mean_coordination": {"mean": 4.021, "standard_error": 0.007, "cells": 6}, "mean_bond_length_angstrom": {"mean": 1.614, "standard_error": 0.002, "cells": 6}, "formation_energy_ev_per_atom": {"mean": -2.836, "standard_error": 0.017, "cells": 6}, "reuss_lower_bound_on_youngs_modulus_gpa": 50.532, "neighbours": {"Al": {"O": {"number": 4.0, "median_distance_angstrom": 1.743}}, "O": {"Al": {"number": 0.13, "median_distance_angstrom": 1.743}, "P": {"number": 0.351, "median_distance_angstrom": 1.544}, "Si": {"number": 1.474, "median_distance_angstrom": 1.619}}, "P": {"O": {"number": 4.0, "median_distance_angstrom": 1.544}}, "Si": {"O": {"number": 4.027, "median_distance_angstrom": 1.619}}}, "spectrum": {"note": "Near and below the gap it includes the defect states that so fast a quench leaves.", "photon_energy_ev": [6.8, 7.3, 7.8, 8.3, 8.8, 9.3, 9.8, 10.3, 10.8], "epsilon_2": [0.006, 0.015, 0.034, 0.082, 0.188, 0.395, 0.647, 0.998, 1.404]}, "notes_on_the_results": {"remarks": ["HSE06's highest filled and lowest empty levels at Γ, which may be a defect's, lie 6.06, 6.61, 6.20, 6.46 eV apart in the cells. It puts the six levels on each side of the gap 1.15 eV further apart, on average, than r²SCAN does.", "Tauc's line is fitted to the cells' mean r²SCAN spectrum of independent electrons, raised by that much, where α is 30,000 to 200,000 cm⁻¹. α first reaches 10,000 cm⁻¹ at 7.95 eV and 100,000 cm⁻¹ at 9.30 eV.", "The cells' own indices are 1.470, 1.479, 1.453, 1.504, and those cells' mean density is 2.294 g/cm³."]}, "run_times": ["melt and quench on the learned potential PET-MAD-S 1.6 (with VASP's single points, to correct its pressure), 6 runs (97 to 101 atoms): 5,665 to 7,804 s each on 4 vCPUs (AMD EPYC).", "r²SCAN+rVV10 relaxation in VASP, 6 runs (97 to 101 atoms): 275 to 1,672 s each on 16 vCPUs (AMD EPYC, Intel Xeon).", "r²SCAN response to a field in VASP, 4 runs (97 to 101 atoms): 1,272 to 2,409 s each on 16 vCPUs (AMD EPYC).", "r²SCAN response to a field in VASP (again, by damped steps, as the Born charges had missed their sum rule), 2 runs (98 to 101 atoms): 1,337 to 2,002 s each on 16 vCPUs (Intel Xeon).", "r²SCAN+rVV10 force constants in VASP, 4 runs (97 to 101 atoms): 390 to 975 s each on 16 vCPUs (AMD EPYC, Intel Xeon).", "r²SCAN+rVV10 elastic constants in VASP, 6 runs (97 to 101 atoms): 513 to 1,623 s each on 16 vCPUs (AMD EPYC, Intel Xeon).", "HSE06 levels in VASP, 4 runs (97 to 101 atoms): 137 to 202 s each on 16 vCPUs (AMD EPYC, Intel Xeon).", "r²SCAN optical spectrum in VASP, 4 runs (97 to 101 atoms): 566 to 917 s each on 16 vCPUs (AMD EPYC)."]}